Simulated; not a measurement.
{"formula": "SrLa12Co6", "space_group": "Im-3", "property": "magnetocrystalline anisotropy and orbital moments", "method": {"name": "r²SCAN with spin–orbit coupling, in the projected form, by second variation, summed by tetrahedra", "program": "dft", "known_error": "On 20 ferromagnetic metals in our tests, given their measured structures and orders, it had the measured easy direction for 16 and the anisotropy constant within a factor of two for 10, but another order can reverse its sign. r²SCAN has no unique form for spins that can tilt. On 60 random magnets with small cells, in the DFT code but with smearing, older PAW data and coarser k-meshes, the spin–orbit part in its multicollinear form, which we trust less, differed from the projected form's by a median of 21%, and had the other sign for 6. In the projected form, second variation came within 10% of self-consistent runs for 56 of the 58 of those that had both."}, "notes": ["In the calculated order, spins are parallel out to 2.30 Å, and opposed in 2/3 of the Co–Co pairs at 4.20 Å. The real crystal's pattern can be another.", "The anisotropy is for 0 K, and includes the dipolar energy. We haven't tested the orbital moments against measurements.", "The remaining notes are on the crystal's structure and ground state.", "r²SCAN puts the magnetic metals Cr, Fe and Co too low in energy beside many of their compounds, so one that has been made can seem unstable, most of all where that element is among its competing phases.", "r²SCAN can give a metal moments that are too large, or that the real one lacks, and can choose the wrong order."], "caution": "The crystal's structure or ground state is in some doubt; see the notes after the results.", "structure": {"cell": {"a": 10.387}, "sites": [["Sr", "2a", 0, 0, 0], ["La", "24g", 0, 0.1989, 0.3213], ["Co", "12e", 0.1106, 0, 0.5]], "relaxed_in": "r²SCAN", "starting_structure": "a guess, made by putting other elements into a known structure and scaling its cell"}, "values": {"anisotropy_constant_MJ_per_m3": 0.058, "anisotropy_energy_meV_per_magnetic_atom": 0.034, "easy_axis": "b", "hard_axis": "c", "direction_is_clear_of_the_k_point_error": true, "orbital_moments_μB": {"spins along b": {"Sr": 0.003, "La": -0.003, "Co": 0.037}, "spins along a": {"Sr": 0.003, "La": -0.004, "Co": 0.04}}}, "ground_state": {"method": "r²SCAN", "program": "dft", "energy_above_hull_meV_per_atom": 90, "magnetic_order": "ferrimagnetic", "kind_of_order_is_decided_in_this_method": false}, "notes_on_the_results": {"notes": ["Spin–orbit coupling is added to the collinear state by second variation. In r²SCAN the spin moments within atomic spheres are Sr 0.06; La 0.02, −0.02 and −0.06; Co 0.80, 0.76 and −0.83 μB.", "The easiest direction is b. Spins along a cost 0.0339 meV per magnetic atom more, and along c, the hardest, 0.0631. The barrier between the first two is K = 0.058 MJ/m³, to within about 0.009 from the k-points and how they are summed. The order has less symmetry than the crystal, and these directions are for one of its domains.", "In meV per magnetic atom, the energy along a less that along b is made of +0.042 from spin–orbit coupling in second variation with smearing, −0.008 from removing the smearing and +0.000 from the dipolar fields between the atoms (without a sample's shape). Half the change in each element's spin–orbit energy is Sr +0.000, La +0.041, Co −0.002. That splits what two elements cause together equally between them, and would add up to the first part if second order were exact.", "Orbital moments are means over a site's atoms, projected on orthogonalised (Löwdin) atomic orbitals, in second variation, and positive where parallel to the atom's spin.", "The dipolar part is summed over the spin density of the run without spin–orbit coupling. It leaves out each atom's field on itself, taking an atom to be all the points that lie nearest to it. With touching spheres as the atoms, it would be −0.0006 meV per magnetic atom, in place of −0.0002.", "In its projected form, r²SCAN sees the spin density only along the direction that is being tested, so a tilt of the spins away from that direction has no exchange field.", "The finest k-mesh has 1,000 points. The directions' energies are summed on it by tetrahedra, which have no smearing but converge more slowly with the k-mesh. The density, the spin and orbital moments and the elements' shares have a Gaussian smearing of 0.1 eV. The PAW data and the cutoff, of 561 eV, are the defaults of the DFT code.", "The remaining notes are on the crystal's structure and ground state.", "The magnetic order is undecided, since the lowest states are too close to rank with confidence."]}, "run_times": {"this_property": ["r²SCAN single point (19 atoms, 5×5×5 k-mesh, spin-polarised): 1.8 min on 8 vCPUs (Intel Xeon).", "NumPy and SciPy, dipolar sum over the spin density: 16 s on 8 vCPUs (Intel Xeon).", "r²SCAN single point with force-theorem magnetic anisotropy, continued from the converged state (19 atoms, 5×5×5 k-mesh, 10×10×10 k-mesh for the non-self-consistent bands, spin-polarised): 11 min on 8 vCPUs (Intel Xeon).", "Together these used 1.7 vCPU-hours."]}}